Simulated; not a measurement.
{"formula": "V3CP", "space_group": "Pnma", "property": "plasma frequency and Fermi velocity", "method": {"name": "r²SCAN", "program": "The DFT code and BoltzTraP2 26.3.1", "known_error": "In our tests on 28 metals, its plasma frequencies missed the measured ones by 13% in the median and were mostly too high, most of all in the magnets Fe and FeSn, at 1.7 and 2.6 times the measured."}, "notes": ["BoltzTraP2 interpolated the bands from 2860 irreducible k-points. The sums over the Fermi surface are at 300 K, without spin–orbit coupling. The plasma frequency is Drude's, unscreened. All electrons are taken to have one mean free path λ, which isn't calculated. Correlations that make electrons heavier are left out."], "values": {"plasma_frequency_eV": 2.7, "rms_fermi_velocity_1e5_m_per_s": 2.16, "resistivity_times_mean_free_path_1e-16_ohm_m2": 16.1, "lowest_plasma_frequency_eV": 2.58, "highest_plasma_frequency_eV": 2.87, "resistivity_times_mean_free_path_along_best_axis_1e-16_ohm_m2": 14.5, "resistivity_times_mean_free_path_along_worst_axis_1e-16_ohm_m2": 18.9}, "structure": {"cell": {"a": 6.582, "b": 3.07, "c": 10.947}, "sites": [["V", "4c", 0.0235, 0.25, 0.1067], ["V", "4c", 0.1603, 0.25, 0.5144], ["V", "4c", 0.3014, 0.25, 0.7888], ["C", "4c", 0.1594, 0.25, 0.9449], ["P", "4c", 0.4164, 0.25, 0.1764]], "relaxed_in": "r²SCAN", "starting_structure": "a calculated one from the Alexandria database"}, "ground_state": {"method": "r²SCAN", "program": "dft", "energy_above_hull_meV_per_atom": 15, "magnetic_order": "none"}, "notes_on_the_results": {"notes": ["The plasma frequency is 2.87 eV along a, 2.63 along c and 2.58 along b, with a root mean square of 2.70. On their own k-mesh, these sums have 0.66 states per eV and atom at the Fermi level.", "The resistivity times λ is 14.5 × 10⁻¹⁶ Ω m² along a, 15.5 along b and 18.9 along c, with a harmonic mean of 16.1."]}, "run_times": {"this_property": ["r²SCAN single point with band energies, 12 runs (20 atoms, 198 k-points): from 10 s (bands at 72 k-points) to 45 s (bands at 953 k-points) on 16 vCPUs, summing to 5.9 min.", "BoltzTraP2, band interpolation and Boltzmann transport, 5 runs (20 atoms, 14 bands): from 3 s (72 irreducible k-points) to 61 s (2,860 irreducible k-points) on 4 vCPUs (AMD EPYC), summing to 81 s.", "Together these used 1.7 vCPU-hours."]}}